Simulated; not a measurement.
{"formula": "Er(SeO3)Cl", "space_group": "Pnma", "property": "surface energy and band edges", "of": {"face": "(0 1 0)", "termination": "O, with ErSeOCl at 1.22 Å beneath it as cut"}, "method": {"name": "r²SCAN on a slab, with HSE06 for the band edges that are marked so", "program": "our DFT code", "known_error": "In our tests on ten faces, ionisation energies were on average 0.4 eV off in HSE06 and 0.8 in r²SCAN, and up to 1.1 and 1.7 too low (MgO), and seven faces' affinities 0.3 and 0.4 eV off on average, and up to 0.9 and 1.2; the surface energy is untested."}, "notes": ["The band edges are the crystal's own, and leave out the face's states in the gap.", "The cut breaks 6.3 Er–O (2.25 Å) bonds per nm², for the two new faces together.", "The band edges leave out the 4f levels of Er, which may really lie in the gap and set the ionisation energy or the affinity.", "The slab is bare and stoichiometric. A learned potential (PET-OMat) chose its cut and starting positions, from which r²SCAN relaxed it, with its middle held. A reconstruction may have been missed.", "The remaining notes are on the crystal's structure and ground state.", "Er is calculated as trivalent, with its 4f electrons held in the core, so their moment and levels are left out. Its PAW file is pslibrary's, regenerated with an added f projector that was set by agreement with VASP.", "The gap in r²SCAN is usually too narrow, but the 4f levels that are left out, above all Pr's and Tb's, can really lie inside a wide gap, and make the real one narrower still."], "values": {"surface_energy_J_per_m2": 0.48, "ionisation_energy_eV": 7.82, "electron_affinity_eV": 2.83, "ionisation_energy_hse06_eV": 8.44, "electron_affinity_hse06_eV": 2.42, "gap_at_face_eV": 4.75, "filled_surface_states_above_valence_top_eV": 0.23, "tensile_surface_stress_averaged_over_directions_N_per_m": 0.5, "outer_atoms_move_out_from_slab_middle_A": {"O": 0.03}}, "structure": {"cell": {"a": 7.248, "b": 6.869, "c": 8.715}, "sites": [["Er", "4c", 0.1014, 0.25, 0.0386], ["Se", "4c", 0.2107, 0.25, 0.6331], ["Cl", "4c", 0.4332, 0.25, 0.1856], ["O", "4c", 0.2501, 0.25, 0.8222], ["O", "8d", 0.1397, 0.572, 0.0693]], "relaxed_in": "r²SCAN", "starting_structure": "a measured one from the Crystallography Open Database", "slab": {"atoms": 72, "thickness_A": 20.6, "surface_cell": {"a": 7.25, "b": 8.72, "gamma": 90.0}}}, "ground_state": {"method": "r²SCAN", "program": "our DFT code", "energy_above_hull_meV_per_atom": 0, "magnetic_order_without_4f_moments": "none"}, "run_times": {"this_property": ["The learned potential PET-OMat, first guess at the structure, which DFT may not use (24 atoms): 7 s on 4 vCPUs (Intel Xeon).", "The learned potential PET-OMat, screening and relaxations of candidate slabs, 3 runs (at most 128 atoms): from 2.6 min (1 face) to 13 min (13 faces) on 16 vCPUs, summing to 19 min.", "Our DFT code, r²SCAN relaxation in a fixed cell, 6 runs (cell with vacuum): from 22 s (48 atoms, 6 k-points, 6 steps) to 81 s (48 atoms, 6 k-points, 7 steps) on 16 vCPUs, summing to 5.2 min.", "Our DFT code, r²SCAN single point, 7 runs (cell with vacuum): from 10 s (48 atoms, 9 k-points) to 30 s (48 atoms, 6 k-points) on 16 vCPUs, summing to 2.2 min.", "Our DFT code, r²SCAN single point, 5 runs: from 15 s (24 atoms, 3×3×3 k-mesh) to 35 s (48 atoms, 4 k-points, cell with vacuum) on 4 vCPUs, summing to 2.0 min.", "Our DFT code, r²SCAN single point with band energies, 3 runs (72 atoms, cell with vacuum): from 59 s (6 k-points, bands at 14 k-points) to 99 s (9 k-points, bands at 16 k-points) on 16 vCPUs, summing to 3.6 min.", "Our DFT code, r²SCAN single point with band energies (24 atoms, 3×3×3 k-mesh, bands at 1 k-point): 15 s on 4 vCPUs (AMD EPYC).", "Our DFT code, HSE06 single point with band energies (24 atoms, 3×3×3 k-mesh, bands at 3 k-points): 5.0 min on 16 vCPUs (Intel Xeon).", "Our DFT code, HSE06 single point, 3 runs (48 atoms, 4 k-points, cell with vacuum): 9.9 to 66 min each on 16 vCPUs (AMD EPYC), summing to 93 min.", "Together these used 34 vCPU-hours.", "These runs were for 3 cuts of its faces together."]}}